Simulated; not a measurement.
{"formula": "Y2GeTe4", "space_group": "C2/m", "property": "electric field gradients and quadrupole couplings", "method": {"name": "r²SCAN+rVV10", "program": "dft", "known_error": "In our tests on 74 crystals, 83 quadrupole couplings of various elements lay typically 10% from the measured ones, and within 25% four times in five, though small ones can be far off."}, "notes": ["The gradients are for atoms at rest. Vzz is the tensor's principal value of largest size. A coupling is the size of eQVzz/h, for the isotope's tabulated quadrupole moment Q (Stone, IAEA, INDC(NDS)-0833, 2021). A site's number counts its element's sites in the structure's order.", "Spin–orbit coupling is left out, which can move the gradients at and beside Te. In our tests it moved some heavy elements' by next to nothing, and Bi's in Bi₂Se₃ by over half.", "The remaining notes are on the crystal's structure and ground state.", "Without spin–orbit coupling, a narrow gap in r²SCAN+rVV10 of a compound of Sb, Te, Hg or Tl can be too wide as well as too narrow.", "With spin–orbit coupling a gap in r²SCAN+rVV10 is usually too narrow, so it needn't be nearer the real one than the gap without."], "structure": {"cell": {"a": 15.7, "b": 4.319, "c": 7.574, "beta": 117.35}, "sites": [["Y", "4i", 0.2629, 0, 0.2776], ["Ge", "2a", 0, 0, 0], ["Te", "4i", 0.1155, 0, 0.4425], ["Te", "4i", 0.371, 0, 0.0257]], "relaxed_in": "r²SCAN+rVV10", "starting_structure": "a calculated one from the Alexandria database"}, "values": {"sites": {"Y": {"Vzz_1e21_V_per_m2": 0.46, "asymmetry": 0.45}, "Ge": {"Vzz_1e21_V_per_m2": -1.26, "asymmetry": 0.45, "Vzz_axis": "at 21° to its shortest bond (to Te)", "isotope": "73Ge", "quadrupole_coupling_size_MHz": 5.96, "highest_NQR_line_MHz": 0.976}, "Te1": {"Vzz_1e21_V_per_m2": 15.7, "asymmetry": 0.47}, "Te2": {"Vzz_1e21_V_per_m2": -16.7, "asymmetry": 0.11}}}, "ground_state": {"method": "r²SCAN+rVV10", "program": "dft", "energy_above_hull_meV_per_atom": 72, "magnetic_order": "none"}, "notes_on_the_results": {"notes": ["By Löwdin's projections, Ge's p orbital along the axis of Vzz holds 0.69 electrons, and the two across it 0.66 each on average. These counts move charge from anions to cations, so they compare only between sites with like neighbours, and to about 0.03 electron. In our tests an imbalance of under 0.2 electron followed the gradient poorly."]}, "run_times": {"this_property": ["r²SCAN+rVV10 single point with electric field gradients (7 atoms, 200 k-points): 17 s on 4 vCPUs (AMD EPYC).", "r²SCAN+rVV10 single point (7 atoms, 200 k-points): 26 s on 4 vCPUs (AMD EPYC).", "Together these used 2.9 vCPU-minutes."]}}